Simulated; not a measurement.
{"film": "amorphous In–Zn oxide (In:Zn = 1:2)", "defect": "one H in an oxygen vacancy", "method": "Plane-wave PAW DFT in VASP 6.6.1, with the potentials In_d, Ga_d_GW, Zn, O and H, at 450 eV, in a periodic amorphous cell of about 72 metal atoms, made self-consistent at the one k-point (¼, ¼, ¼). Each run begins with a rough one in PBEsol, which in a charged cell gives a BRMIX warning, as it starts from neutral atoms. Every run is a single point at a structure that r²SCAN relaxed in our DFT code, in a cell that a learned potential had quenched. A defect's structure is a minimum from a search about one site. It needn't be the lowest there, nor its charge the stable one. The cell has one defect for about 100 O, and a uniform background cancels any charge. Its O are matched to the perfect film's by the least movement, which also names any vacant site, and a distance from the defect is from the nearest of that site and its H. r²SCAN and LAK are meta-GGAs, and HSE06 is a screened hybrid. A quadrupole coupling, as NMR sees it, is C_Q = eQV_zz/h, where V_zz is the largest principal value in size of the electric field gradient at the nucleus, with the atoms at rest and no spin. η is that tensor's asymmetry, from 0 to 1, and near 1 the sign of C_Q means little. Q is 2.85783 for ²H, −25.58 for ¹⁷O, 772 for ¹¹⁵In, 107 for ⁷¹Ga and 122 for ⁶⁷Zn, in mb (Pyykkö, Mol. Phys. 116, 1328, 2018), the last good to 8%. The cores are frozen, so their polarisation is left out. The atoms described are any H, any hydroxyl's O, the nearest metal to any H on metal and, where electrons are trapped, the nearby metal or pair of metals whose spheres gain most s electrons in r²SCAN. Beside an H, those must also match the metals that hold the electrons in our DFT code. If that leaves no O or no metal, the most changed one is added, which is that within 4 Å whose 1s level the defect moves most, up or down. In, Ga and Zn count as bonded to O within 2.65, 2.35 and 2.5 Å, and to H within 2.45, 2.2 and 2.25, and H to O within 1.3.", "film's_making": "The film is modelled by 7 cubic, periodic and stoichiometric cells of 156 atoms, with no surface and no hydrogen of their own. A learned potential cooled each from a melt, at 10 K/ps from 1,900 to 700 K, at no pressure. 1 more of this film's cells was dropped for beginning to crystallise. r²SCAN relaxed the cells to zero pressure, though a cube keeps a shear stress of about 1 GPa, and aged them: it put a vacancy (neutral, and +2) or a proton at each O, or a hydride beside each metal atom, relaxed, undid that and relaxed again, and kept any form that was over 0.04 eV lower with no O–O or metal–metal bond. A wider search can still find lower ones. A sputtered or ALD film isn't made so, and its structure may differ.", "known_errors": "Against PySCF's r²SCAN with all electrons in 11 small molecules, the gradients at In, Ga and Zn were on average 10 to 12% too small with the usual potentials, and 2 to 4% with semicore ones, which free the next s and p shells. With either they were about 4% too small at O, and 3% too large at H. In four cells of amorphous InGaZnO₄, semicore potentials raised In's by 10%, Ga's by 9% and Zn's by 4%. No value here is corrected for that. In five defects' cells with the usual potentials, a cutoff of 600 eV or four k-points moved an element's in r²SCAN by under 1% on average. No larger cell was tried, and no second code has repeated a film.", "lab_check": "Against seven measured couplings of Zn, Ga and O in crystalline oxides and hydroxides, r²SCAN's median miss was 20%, which misses our bar of 15%, LAK's 20% and HSE06's 18%. r²SCAN's were 20 to 26% too small at three Ga, 43% at the one Zn, and up to 17% too large at three O. With semicore potentials, which we tried afterwards, its median miss was 18%. We found none at In or H, or in a film.", "series": "Quadrupole couplings: single H atoms in oxygen vacancies in amorphous In–Zn oxide (In:Zn = 1:2)", "cell": {"name": "cell 6, site 130", "atoms_with_no_defect": "In24 Zn48 O84", "side_Å": 12.61, "film's_density_g/cm³": 6.17}, "charge": "−1", "hydrogen_is": "H on metal", "metals_about_the_vacant_site_in_the_perfect_film": "Zn3", "atoms_within_4_Å_of_the_defect_or_described_below,_by_their_numbers_in_this_cell,_xyz_in_Å": "the vacant site: -0.50 0.07 -0.32; H 155: 0.00 0.00 0.00; Zn 49: -0.87 -0.52 1.26; Zn 63: -0.03 1.63 -0.03; O 148: -1.76 2.20 -0.86; O 94: -0.65 -2.45 0.70; Zn 33: -0.50 -2.59 -1.25; O 112: 1.19 2.05 -1.55; O 121: 0.13 -0.21 2.91; Zn 36: -1.71 -0.40 -3.10; In 8: 0.29 1.05 -3.12; O 122: -2.74 -0.77 1.72; O 79: -3.08 -0.85 -1.88; O 91: 2.47 1.80 0.88; O 127: -0.28 2.71 1.65; O 146: 1.48 -2.47 -1.65; Zn 41: 2.30 0.56 2.37; Zn 26: 1.06 -2.74 1.70; O 80: 2.54 -1.46 1.81; In 22: -4.02 -0.87 -0.04; O 120: -0.79 -2.23 -3.15; Zn 38: 2.89 -1.11 -2.20; Zn 68: -1.04 3.86 -1.15; In 0: 3.28 1.92 -1.03; Zn 40: -3.61 2.33 -1.34", "about_this_form": ["A wider search in r²SCAN has since found a lower form at this site and charge.", "In r²SCAN this form's highest filled level lies over the conduction edge or within 0.3 eV of it, so in a larger cell the band may take its electrons.", "Its H is bonded as at charge +1, and metals nearby trap the two further electrons. Except in Ga-rich films with no In, such forms nearly always lie over their site's form at +1 in HSE06, even with the Fermi level at the conduction edge.", "The film doesn't go back once this defect is undone, so its changes include a lasting rearrangement."], "nuclei": [{"nucleus": "²H of atom 155", "is": "an H on metal", "neighbours_(and_how_many_O_each_metal_has)": "Zn at 1.62 Å (3 O), Zn at 1.63 Å (3 O); nearest O at 2.63 and 2.84 Å", "C_Q_MHz": {"r²SCAN": 0.058, "LAK": 0.06, "HSE06": 0.059}, "η": {"r²SCAN": 0.82, "LAK": 0.81, "HSE06": 0.82}}, {"nucleus": "¹⁷O of atom 91", "is": "the most changed O within 4 Å", "neighbours_(and_how_many_O_each_metal_has)": "Zn at 1.94 Å (5 O), In at 2.08 Å (6 O), In at 2.08 Å (5 O)", "from_the_defect_Å": 3.18, "in_the_perfect_film": "Zn at 1.99 Å (5 O), Zn at 2.02 Å (4 O), In at 2.08 Å (5 O), In at 2.14 Å (6 O)", "moved_from_there_Å": 0.15, "in_the_perfect_film_in_r²SCAN": {"C_Q_MHz": -2.56, "η": 0.64}, "C_Q_MHz": {"r²SCAN": 4.57, "LAK": 4.22, "HSE06": 4.8}, "η": {"r²SCAN": 0.4, "LAK": 0.4, "HSE06": 0.38}}, {"nucleus": "⁶⁷Zn of atom 49", "is": "the nearest metal to an H on metal", "neighbours": "O at 1.95, 1.96 and 2.02 Å; H at 1.62 Å; nearest metal Zn at 2.65 Å", "from_the_defect_Å": 1.62, "in_the_perfect_film": "O at 1.90, 1.94, 1.95 and 2.09 Å; nearest metal Zn at 2.76 Å", "moved_from_there_Å": 0.23, "in_the_perfect_film_in_r²SCAN": {"C_Q_MHz": 26.0, "η": 0.44}, "C_Q_MHz": {"r²SCAN": 18.6, "LAK": 19.0, "HSE06": 19.2}, "η": {"r²SCAN": 0.79, "LAK": 0.78, "HSE06": 0.84}}, {"nucleus": "¹¹⁵In of atom 8", "is": "a metal with a share of the trapped electrons", "neighbours": "O at 2.08, 2.14 and 2.24 Å; nearest metal Zn at 2.46 Å", "from_the_defect_Å": 3.08, "in_the_perfect_film": "O at 2.10, 2.10, 2.19, 2.19, 2.23 and 2.51 Å; nearest metal Zn at 2.92 Å", "moved_from_there_Å": 2.03, "s_electrons_gained_in_r²SCAN": 0.19, "in_the_perfect_film_in_r²SCAN": {"C_Q_MHz": -236, "η": 0.97}, "C_Q_MHz": {"r²SCAN": -351, "LAK": -361, "HSE06": -373}, "η": {"r²SCAN": 0.53, "LAK": 0.49, "HSE06": 0.51}}, {"nucleus": "⁶⁷Zn of atom 36", "is": "a metal with a share of the trapped electrons", "neighbours": "O at 1.89, 2.05 and 2.07 Å; nearest metal In at 2.46 Å", "from_the_defect_Å": 3.06, "in_the_perfect_film": "O at 1.87, 1.97, 1.99 and 2.13 Å; nearest metal Zn at 3.01 Å", "moved_from_there_Å": 0.46, "s_electrons_gained_in_r²SCAN": 0.1, "in_the_perfect_film_in_r²SCAN": {"C_Q_MHz": -26.4, "η": 0.25}, "C_Q_MHz": {"r²SCAN": -24.4, "LAK": -25.5, "HSE06": -26.3}, "η": {"r²SCAN": 0.62, "LAK": 0.61, "HSE06": 0.59}}], "other_atoms_within_4_Å": {"columns": "the atom (and its neighbours), its distance from the defect in Å, C_Q in MHz in the perfect film in r²SCAN, the same here in r²SCAN, LAK and HSE06, and η here in r²SCAN", "rows": ["Zn 63 (3 O and 1 H, was 4 O) 1.63 29.3 9.5 9.8 10.1 0.18", "O 148 (Zn3) 2.53 4.95 5.25 4.91 5.47 0.57", "O 94 (Zn4, was InZn4) 2.63 1.44 -2.09 2.10 -2.11 1.00", "Zn 33 (4 O) 2.81 -30.0 35.7 36.5 36.0 0.67", "O 112 (In2Zn, was In2Zn2) 2.84 5.52 3.61 3.36 3.82 0.25", "O 121 (In2Zn2) 2.92 -1.76 -1.98 -1.86 -2.11 0.84", "O 122 (InZn3) 3.14 1.70 1.78 1.62 1.90 0.15", "O 79 (In2Zn, was In3Zn) 3.14 -2.18 4.25 3.94 4.53 0.33", "O 127 (In2Zn2) 3.19 2.42 2.84 2.71 2.88 0.43", "O 146 (Zn4) 3.32 2.04 2.13 1.95 2.22 0.75", "Zn 41 (5 O) 3.35 12.6 14.3 14.8 14.9 0.72", "Zn 26 (4 O) 3.40 15.4 -13.9 -14.2 -14.5 0.93", "O 80 (Zn4) 3.44 1.98 2.04 1.88 2.08 0.84", "In 22 (5 O) 3.65 282 -277 -274 -290 0.93", "O 120 (InZn3) 3.66 2.19 2.50 2.49 2.68 0.71", "Zn 38 (4 O) 3.80 -10.9 -14.6 -14.8 -15.3 0.60", "Zn 68 (3 O, was 4 O) 3.92 26.6 50.6 51.3 51.4 0.54", "In 0 (5 O) 3.94 223 322 319 341 0.74", "Zn 40 (4 O) 3.98 29.7 17.0 17.5 17.4 0.57"]}, "run_times": ["r²SCAN ground state, with core levels and field gradients, in VASP, 2 runs (156 atoms): 397 to 515 s each on 16 vCPUs (AMD EPYC).", "LAK ground state, with core levels and field gradients, in VASP (156 atoms): 772 s on 16 vCPUs (AMD EPYC).", "HSE06 ground state, with core levels and field gradients, in VASP (156 atoms): 2,190 s on 16 vCPUs (AMD EPYC)."]}